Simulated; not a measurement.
{"material": "amorphous SiO₂/largely crystalline HfO₂ with an oxide layer of 50% Nb and 50% Zr, at 10.9×10¹⁴ cations/cm²", "family": "thinner and thicker dipole layers between amorphous silica and largely crystalline hafnia", "design": {"dopant": "Zr", "codopant": "Nb", "share": 50, "cations": 12}, "added_cations_1e14_per_cm2": {"Nb": 5.44, "Zr": 5.44}, "method": "Learned potentials made this structure. NEP89 quenched the two films, and PET-MAD relaxed them, and then, with every mass set to 25 u, melted the middle of the stack at 5000 K, held it at 3200 K for 4.5 ps, cooled it to 1400 K in 9 ps and then to 100 K, and relaxed it. r²SCAN at 500 eV (PAW, Γ point, dipole correction) then relaxed it for up to 12 steps, towards 0.12 eV/Å. Atoms tagged 0 stayed where the potentials put them, and those tagged 2 moved as one body. The undoped stacks' and crystalline oxides' values were calculated beforehand in the DFT code, with the same PAW files. A threshold shift is the vacuum step of a blank, which is the same stack with a layer of HfO₂, less this stack's. The blank's layer has as many cations as this one. What HSE06 adds to the blank is taken from a blank with eight. No cell was tested for whether bonds still join the silica to the hafnia.", "check_against_measurements": "At this dose the method failed its check. With La, Al and Y, mean shifts from the blank were 0.37 V off, where predicting no shift gives 0.29, though the three came out in the measured order. From the stack with no layer, which wasn't the check's zero, they were 0.20 V off. The measured values were interpolated or scaled from other doses, and the other elements and quantities are unchecked at this one. No measured shift was compared for Nb. No measured shift was compared for Zr.", "limits": "There is no silicon channel, gate metal or fixed charge, and the layer was put at the interface by hand. The potentials have no explicit long-range electrostatics. PET-MAD's energies favour large dipoles more than r²SCAN's do, so it probably exaggerates differences between layers. The slab's free faces can set its gap. The melt's height is fixed by an assumed volume for each oxide, which the added thickness mostly repeats.", "note": "This is one small glass. Its step scatters from glass to glass by 0.6 to 1.2 V, depending on the layer, so only the mean of many is a prediction. A state's shares are as the DFT code divides it among the atoms, and another division would give other shares.", "zero_of_the_shifts": "The blank only adds HfO₂ to HfO₂, which should shift nothing, yet its vacuum step lies 0.41 ± 0.05 V from that of the stack with no layer, for an unknown cause. So the zero of these shifts is unsure by about that much, and those from the blank were mostly more negative than the measured ones. This layer's mean shift is negative from the blank and positive from the stack with no layer, so the calculation doesn't show which way it moves a threshold.", "threshold_shift_of_all_cells_V": {"mean": -0.252, "standard_error": 0.07, "cells": 127, "mean_from_the_stack_with_no_layer": 0.148}, "r2SCAN": {"vacuum_step_hafnia_less_silica_eV": -1.603, "slab_gap_eV": 2.511, "highest_filled_state_shares": {"Si": 0.04, "O": 0.95, "Hf": 0.0, "Nb": 0.0, "Zr": 0.01}, "lowest_empty_state_shares": {"Si": 0.0, "O": 0.31, "Hf": 0.05, "Nb": 0.64, "Zr": 0.0}, "threshold_shift_V": -0.055, "largest_force_left_eV_per_angstrom": 0.102, "dopants": {"Nb": {"effective_coordination_number": 4.76, "oxygen_bond_angstrom": 1.929, "share_of_its_oxygens_on_Si": 0.0, "share_of_its_oxygens_on_Hf": 0.65}, "Zr": {"effective_coordination_number": 5.2, "oxygen_bond_angstrom": 2.082, "share_of_its_oxygens_on_Si": 0.28, "share_of_its_oxygens_on_Hf": 0.45}}, "Si_O_Si_bridges": 43, "oxygens_on_one_Si": 10, "O_O_bonds": 0}, "structure_from_the_learned_potentials": {"cell_angstrom": [10.5, 10.5, 31.0], "elements": "Si O Si Si Si O O O O Si O O Si O O O O O Si O O Si O O Si Si O Si O Si O O O O Si O O Si O Si O O O Si Si O Si Si Si O Si O O O Si O O O O O O O O Si O O O O O Si O O Hf O Hf O O O O O O Hf O O O Hf Hf O Hf O O Hf Hf Hf O O Hf O Hf O O Hf Hf Hf O Hf O O O Hf O O Hf Hf Hf O O O O O O Hf O O Hf O O O O O O O O O O Hf O O Hf Hf O O O O Nb Nb O O O O Nb Zr O O O O O O O O O O Zr O O O Nb O O O O Zr O Zr O Zr O Nb Zr Nb O O O", "tags": "000010011100010000011100110110011101101110000110110000111001101111001000221212122212212122222111211121122122221122122121122111222221111112111111111111111111111111111111111111111111111", "positions_angstrom": [[8.664, 9.329, 6.286], [10.185, 8.838, 6.226], [7.684, 6.596, 6.14], [7.259, 2.282, 8.566], [8.388, 6.474, 14.942], [2.057, 10.131, 6.208], [5.978, 1.662, 7.772], [2.308, 6.08, 11.42], [0.904, 3.087, 16.234], [2.785, 2.34, 9.176], [9.453, 3.037, 5.293], [3.985, 9.291, 7.683], [4.941, 5.082, 6.313], [1.506, 9.253, 11.088], [10.035, 4.465, 7.542], [1.264, 8.725, 8.271], [8.048, 9.364, 7.807], [1.68, 3.224, 8.339], [7.469, 8.053, 8.606], [4.188, 7.612, 12.083], [3.507, 7.373, 9.498], [4.916, 9.182, 11.899], [6.226, 5.941, 5.796], [8.746, 0.332, 5.676], [5.2, 4.39, 9.276], [3.762, 6.554, 10.863], [8.416, 2.32, 7.45], [1.106, 9.559, 12.703], [4.112, 3.222, 9.384], [5.539, 1.998, 6.226], [4.389, 0.881, 5.956], [10.414, 5.936, 12.325], [9.303, 5.174, 14.512], [7.733, 1.102, 9.586], [3.386, 0.126, 6.997], [2.505, 1.728, 10.663], [0.508, 4.837, 9.995], [2.026, 5.938, 6.16], [0.142, 7.364, 10.125], [8.419, 10.248, 10.261], [6.697, 3.683, 9.241], [6.88, 1.986, 5.303], [7.811, 8.13, 5.538], [4.512, 8.522, 8.984], [0.859, 4.606, 8.456], [1.581, 0.621, 12.848], [2.897, 1.215, 12.147], [1.22, 8.806, 6.65], [0.705, 6.111, 10.958], [4.877, 5.407, 10.541], [9.922, 4.499, 5.913], [8.8, 5.603, 5.517], [1.813, 5.718, 7.761], [5.887, 7.891, 8.465], [0.175, 5.135, 13.709], [2.122, 8.607, 13.586], [4.133, 6.961, 15.811], [4.932, 5.23, 7.916], [3.539, 5.602, 5.694], [4.846, 9.432, 10.292], [6.202, 9.02, 12.757], [0.9, 5.006, 5.397], [8.358, 0.035, 11.801], [0.602, 8.894, 9.766], [7.781, 8.674, 10.074], [6.946, 5.794, 15.272], [4.967, 3.49, 6.002], [1.839, 7.519, 5.907], [9.945, 10.018, 9.672], [8.409, 1.913, 5.879], [7.998, 6.759, 7.754], [3.024, 1.074, 8.24], [6.09, 5.29, 24.181], [7.202, 3.54, 23.891], [4.655, 0.22, 21.578], [9.923, 0.038, 23.693], [3.337, 5.247, 21.821], [7.532, 1.791, 25.705], [4.095, 0.046, 12.452], [4.723, 1.788, 25.657], [9.922, 3.533, 23.689], [3.426, 0.037, 25.28], [0.042, 8.885, 18.226], [1.954, 0.037, 23.888], [7.203, 0.042, 23.892], [9.534, 7.168, 18.129], [0.838, 1.787, 24.17], [5.874, 5.223, 22.059], [0.84, 8.787, 24.173], [2.281, 8.788, 25.703], [2.281, 1.79, 25.696], [8.678, 3.537, 25.278], [0.84, 5.286, 24.171], [9.71, 3.524, 21.6], [5.925, 0.161, 19.939], [4.488, 2.234, 18.04], [6.091, 8.792, 24.179], [5.099, 0.146, 15.825], [9.81, 7.07, 21.561], [8.434, 8.702, 21.514], [4.674, 0.04, 23.697], [4.513, 6.947, 21.536], [1.93, 5.337, 20.314], [8.677, 0.04, 25.28], [7.534, 5.288, 25.707], [1.916, 1.711, 20.485], [9.975, 1.788, 25.65], [4.724, 5.289, 25.656], [1.952, 7.037, 23.889], [6.087, 1.791, 24.18], [1.414, 5.858, 14.556], [8.422, 3.835, 19.942], [3.426, 7.036, 25.281], [3.424, 3.537, 25.28], [9.683, 10.469, 21.502], [9.921, 7.036, 23.689], [4.724, 8.787, 25.653], [3.829, 5.871, 19.342], [2.281, 5.287, 25.702], [3.34, 1.832, 21.933], [2.939, 7.83, 20.807], [8.68, 7.038, 25.281], [7.534, 8.794, 25.707], [0.564, 1.82, 22.055], [4.581, 3.492, 21.605], [7.944, 8.548, 18.209], [4.673, 7.038, 23.696], [9.976, 5.286, 25.646], [4.673, 3.538, 23.698], [1.953, 3.539, 23.885], [9.976, 8.783, 25.649], [8.259, 10.032, 15.57], [0.456, 8.754, 21.991], [5.539, 8.83, 21.92], [5.843, 1.83, 22.051], [7.07, 8.866, 19.986], [0.565, 5.346, 21.992], [7.202, 7.041, 23.897], [7.648, 1.879, 19.55], [2.456, 3.481, 14.562], [1.937, 4.666, 18.302], [8.483, 0.0, 19.773], [8.472, 5.275, 21.995], [0.632, 0.12, 20.129], [1.825, 1.032, 16.752], [0.2, 3.488, 17.928], [5.254, 5.256, 17.519], [9.316, 2.099, 18.242], [10.145, 9.327, 13.217], [3.387, 4.079, 16.332], [3.83, 4.006, 18.191], [8.108, 9.551, 13.542], [3.853, 5.027, 13.916], [2.557, 7.705, 17.967], [6.657, 0.91, 13.684], [5.511, 2.978, 15.042], [3.588, 2.389, 13.054], [9.106, 7.103, 16.243], [5.189, 8.652, 18.293], [8.54, 6.605, 19.878], [7.04, 0.924, 17.786], [6.118, 6.924, 20.201], [3.0, 6.939, 14.081], [2.902, 10.276, 17.608], [2.862, 1.585, 15.266], [0.229, 0.302, 16.393], [5.093, 1.305, 14.343], [1.676, 2.001, 18.411], [5.981, 3.694, 20.017], [3.211, 3.43, 20.053], [0.61, 6.942, 19.878], [8.89, 10.323, 17.323], [3.146, 10.48, 20.22], [5.061, 0.296, 17.81], [8.604, 1.807, 21.45], [5.246, 4.925, 15.441], [9.861, 5.092, 17.871], [7.211, 5.242, 20.561], [1.733, 8.932, 19.519], [4.24, 7.132, 17.798], [8.178, 7.564, 13.816], [0.83, 3.682, 13.451], [0.617, 3.572, 20.125]]}, "structure_after_r2SCAN": {"cell_angstrom": [10.5, 10.5, 31.0], "elements": "Si O Si Si Si O O O O Si O O Si O O O O O Si O O Si O O Si Si O Si O Si O O O O Si O O Si O Si O O O Si Si O Si Si Si O Si O O O Si O O O O O O O O Si O O O O O Si O O Hf O Hf O O O O O O Hf O O O Hf Hf O Hf O O Hf Hf Hf O O Hf O Hf O O Hf Hf Hf O Hf O O O Hf O O Hf Hf Hf O O O O O O Hf O O Hf O O O O O O O O O O Hf O O Hf Hf O O O O Nb Nb O O O O Nb Zr O O O O O O O O O O Zr O O O Nb O O O O Zr O Zr O Zr O Nb Zr Nb O O O", "tags": "000010011100010000011100110110011101101110000110110000111001101111001000221212122212212122222111211121122122221122122121122111222221111112111111111111111111111111111111111111111111111", "positions_angstrom": [[8.664, 9.329, 6.286], [10.185, 8.838, 6.226], [7.684, 6.596, 6.14], [7.259, 2.282, 8.566], [8.313, 6.436, 14.81], [2.057, 10.131, 6.208], [5.978, 1.662, 7.772], [2.259, 6.094, 11.38], [0.681, 3.13, 16.044], [2.776, 2.343, 9.162], [9.453, 3.037, 5.293], [3.985, 9.291, 7.683], [4.941, 5.082, 6.313], [1.498, 9.232, 11.061], [10.035, 4.465, 7.542], [1.264, 8.725, 8.271], [8.048, 9.364, 7.807], [1.68, 3.224, 8.339], [7.469, 8.053, 8.606], [4.115, 7.627, 12.058], [3.5, 7.374, 9.481], [4.814, 9.205, 11.881], [6.226, 5.941, 5.796], [8.746, 0.332, 5.676], [5.189, 4.386, 9.275], [3.726, 6.55, 10.844], [8.416, 2.32, 7.45], [1.042, 9.546, 12.654], [4.103, 3.214, 9.399], [5.539, 1.998, 6.226], [4.389, 0.881, 5.956], [10.348, 5.988, 12.274], [9.231, 5.125, 14.419], [7.725, 1.099, 9.573], [3.386, 0.126, 6.997], [2.417, 1.731, 10.623], [0.473, 4.831, 9.984], [2.026, 5.938, 6.16], [0.099, 7.37, 10.079], [8.405, 10.253, 10.245], [6.687, 3.682, 9.243], [6.88, 1.986, 5.303], [7.811, 8.13, 5.538], [4.512, 8.522, 8.984], [0.859, 4.606, 8.456], [1.467, 0.624, 12.796], [2.785, 1.229, 12.105], [1.22, 8.806, 6.65], [0.66, 6.123, 10.918], [4.85, 5.409, 10.538], [9.922, 4.499, 5.913], [8.8, 5.603, 5.517], [1.813, 5.718, 7.761], [5.887, 7.891, 8.465], [0.103, 5.125, 13.616], [2.072, 8.652, 13.574], [4.091, 7.017, 15.709], [4.932, 5.23, 7.916], [3.539, 5.602, 5.694], [4.815, 9.451, 10.279], [6.088, 9.061, 12.754], [0.9, 5.006, 5.397], [8.303, 0.066, 11.781], [0.582, 8.893, 9.746], [7.783, 8.669, 10.076], [6.899, 5.772, 15.262], [4.967, 3.49, 6.002], [1.839, 7.519, 5.907], [9.937, 10.029, 9.678], [8.409, 1.913, 5.879], [7.998, 6.759, 7.754], [3.024, 1.074, 8.24], [5.634, 5.353, 23.981], [6.746, 3.603, 23.69], [4.322, 0.306, 21.352], [9.467, 0.101, 23.493], [2.876, 5.38, 21.613], [7.077, 1.854, 25.504], [3.98, 0.065, 12.411], [4.268, 1.851, 25.456], [9.466, 3.596, 23.489], [2.97, 0.1, 25.08], [-0.197, 8.967, 17.964], [1.498, 0.1, 23.688], [6.748, 0.105, 23.691], [9.295, 7.21, 17.962], [0.382, 1.85, 23.97], [5.452, 5.326, 21.855], [0.384, 8.85, 23.972], [1.826, 8.852, 25.502], [1.825, 1.853, 25.496], [8.222, 3.601, 25.078], [0.384, 5.349, 23.971], [9.252, 3.541, 21.395], [5.734, 0.267, 19.803], [4.176, 2.308, 17.911], [5.635, 8.855, 23.979], [4.834, 0.158, 15.708], [9.418, 7.101, 21.361], [8.056, 8.732, 21.262], [4.218, 0.103, 23.497], [4.085, 7.062, 21.301], [1.477, 5.344, 20.098], [8.221, 0.103, 25.08], [7.079, 5.352, 25.507], [1.543, 1.771, 20.306], [9.52, 1.852, 25.449], [4.268, 5.352, 25.455], [1.496, 7.1, 23.689], [5.632, 1.854, 23.98], [1.36, 5.815, 14.476], [7.876, 3.796, 19.785], [2.971, 7.1, 25.081], [2.968, 3.6, 25.08], [9.37, 10.452, 21.3], [9.465, 7.1, 23.489], [4.268, 8.85, 25.452], [3.425, 5.955, 19.202], [1.825, 5.35, 25.501], [2.935, 1.853, 21.765], [2.684, 8.138, 20.488], [8.224, 7.101, 25.08], [7.078, 8.857, 25.506], [0.15, 1.879, 21.854], [4.129, 3.592, 21.429], [7.697, 8.533, 17.986], [4.217, 7.101, 23.496], [9.52, 5.349, 25.446], [4.217, 3.601, 23.497], [1.497, 3.602, 23.684], [9.52, 8.846, 25.448], [8.009, 9.932, 15.412], [0.02, 8.757, 21.882], [5.154, 8.902, 21.74], [5.435, 1.954, 21.825], [6.748, 8.9, 19.7], [0.113, 5.354, 21.779], [6.746, 7.104, 23.696], [7.366, 1.79, 19.323], [2.383, 3.579, 14.45], [1.62, 4.646, 18.121], [8.294, -0.017, 19.486], [8.027, 5.31, 21.783], [0.432, 0.064, 20.038], [1.505, 1.122, 16.515], [-0.104, 3.519, 17.712], [5.063, 5.356, 17.471], [8.998, 2.125, 18.005], [10.079, 9.24, 13.115], [3.236, 4.217, 16.246], [3.599, 4.086, 18.13], [8.026, 9.461, 13.435], [3.821, 5.094, 13.809], [2.358, 7.689, 17.66], [6.532, 0.996, 13.607], [5.336, 3.019, 15.019], [3.491, 2.423, 12.97], [9.078, 7.145, 16.044], [4.928, 8.785, 18.183], [8.151, 6.608, 19.659], [6.732, 0.865, 17.578], [5.696, 7.008, 19.94], [2.932, 6.97, 14.032], [2.515, 10.261, 17.359], [2.688, 1.687, 15.172], [-0.079, 0.406, 16.084], [4.972, 1.35, 14.253], [1.281, 1.97, 18.226], [5.335, 3.976, 19.745], [2.771, 3.481, 19.908], [0.258, 6.981, 19.68], [8.673, 10.347, 17.126], [2.993, 10.737, 19.795], [4.728, 0.359, 17.676], [8.231, 1.761, 21.231], [5.153, 4.974, 15.392], [9.531, 5.106, 17.732], [6.772, 5.314, 20.338], [1.608, 9.141, 19.047], [4.066, 7.171, 17.708], [8.069, 7.457, 13.623], [0.779, 3.694, 13.302], [0.171, 3.584, 19.915]]}, "run_times": ["melt and quench of 2 cells with the learned potential PET-MAD, 64 runs (183 atoms): 2,606 to 5,944 s each on 4 vCPUs (AMD EPYC, Intel Xeon).", "r²SCAN relaxation, 127 runs (183 atoms): 111 to 763 s each on 16 vCPUs (AMD EPYC, Intel Xeon).", "HSE06 single point, 4 runs (183 atoms): 611 to 882 s each on 16 vCPUs (AMD EPYC, Intel Xeon)."]}